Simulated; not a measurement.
{"formula": "Ti6Rh5Ga", "space_group": "Immm", "property": "plasma frequency and Fermi velocity", "method": {"name": "r²SCAN", "program": "The DFT code and BoltzTraP2 26.3.1", "known_error": "In our tests on 28 metals, its plasma frequencies missed the measured ones by 13% in the median and were mostly too high, most of all in the magnets Fe and FeSn, at 1.7 and 2.6 times the measured."}, "notes": ["BoltzTraP2 interpolated the bands from 7454 irreducible k-points. The sums over the Fermi surface are at 300 K, without spin–orbit coupling. The plasma frequency is Drude's, unscreened. All electrons are taken to have one mean free path λ, which isn't calculated. Correlations that make electrons heavier are left out.", "These are the figures of the magnetic order that is given, and can change much with that order."], "caution": "The crystal's structure or ground state is in some doubt; see the notes after the results.", "values": {"plasma_frequency_eV": 3.09, "rms_fermi_velocity_1e5_m_per_s": 2.52, "resistivity_times_mean_free_path_1e-16_ohm_m2": 15.5, "lowest_plasma_frequency_eV": 2.82, "highest_plasma_frequency_eV": 3.56, "resistivity_times_mean_free_path_along_best_axis_1e-16_ohm_m2": 12.0, "resistivity_times_mean_free_path_along_worst_axis_1e-16_ohm_m2": 19.3}, "structure": {"cell": {"a": 4.099, "b": 7.079, "c": 12.271}, "sites": [["Ti", "4g", 0, 0.2416, 0], ["Ti", "8l", 0, 0.2554, 0.3315], ["Rh", "2b", 0, 0.5, 0.5], ["Rh", "4i", 0, 0, 0.17], ["Rh", "4j", 0.5, 0, 0.3396], ["Ga", "2c", 0.5, 0.5, 0]], "relaxed_in": "r²SCAN", "starting_structure": "a calculated one from the Alexandria database"}, "ground_state": {"method": "r²SCAN", "program": "dft", "energy_above_hull_meV_per_atom": 65, "magnetic_order": "antiferromagnetic"}, "notes_on_the_results": {"notes": ["The plasma frequency is 3.56 eV along b, 2.83 along c and 2.82 along a, with a root mean square of 3.09. On their own k-mesh, these sums have 0.86 states per eV and atom at the Fermi level.", "The resistivity times λ is 12.0 × 10⁻¹⁶ Ω m² along b, 17.0 along a and 19.3 along c, with a harmonic mean of 15.5.", "The remaining notes are on the crystal's structure and ground state.", "DFT often gives a metal weak moments that the real one lacks, so this one's may not be real."]}, "run_times": {"this_property": ["r²SCAN single point with band energies, 28 runs (12 atoms, 480 k-points, spin-polarised): from 35 s (bands at 137 k-points) to 69 s (bands at 497 k-points) on 16 vCPUs (AMD EPYC), summing to 25 min.", "BoltzTraP2, band interpolation and Boltzmann transport, 4 runs (12 atoms, 18 bands): from 6 s (137 irreducible k-points) to 29 s (2,378 irreducible k-points) on 4 vCPUs (Intel Xeon), summing to 50 s.", "BoltzTraP2, band interpolation and Boltzmann transport (12 atoms, 18 bands, 7,454 irreducible k-points): 3.1 min on 32 vCPUs (Intel Xeon).", "Together these used 8.5 vCPU-hours."]}}